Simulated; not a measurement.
{"formula": "Rb2BaMo2O8", "space_group": "R-3m", "property": "orbital make-up of the electronic states", "method": {"name": "r²SCAN, with Löwdin's projections of the states", "program": "our DFT code", "known_error": "In our tests on 61 crystals, our DFT code and VASP agreed within 0.05 eV on a centre and 1 point on a share nine times in ten, but another choice of orbitals often changes a share by 10 to 60% of itself, and typically moves a centre by 0.1 eV, or by 0.3 for an early metal's d and 0.7 for a metal's p."}, "notes": ["Our DFT code projects the states on free atoms' orbitals, made orthogonal by Löwdin's method, and our own script averages over energy, so counts and shares are approximate.", "A shell's centre is the mean energy of the middle 80% of its filled states, over all its element's atoms, and its marks are the means around their 10% and 90% points. Its count includes its share of the bonds, so a formally empty shell has one too.", "What a shell has below the lowest energy that is counted, as in the 2s bands of N, O and F, is left out, so its count can be short.", "Energies are from the valence-band top, and states are counted down to −12 eV, or −17 for Rb 4p and Ba 5p. A shell may have gaps between its marks, so its centre is a mean and needn't be a level. Weight in a distant band can pull a mark far out, and the centre too.", "The shares of the highest filled and the lowest empty state are means over any states that are degenerate with them. Those within 0.3 eV can differ, since a flatter band nearby can outweigh that state.", "The rest of the states lies in shells that aren't named, such as most elements' outer s, or in no orbital, as between the atoms. Most metals' empty p shells aren't projected on, so their neighbours' counts and shares take in part of that weight.", "The empty d shell of Ba is projected on for the shares, and not for the counts.", "The d shell of Ba is wide enough to take in part of the neighbours' states, so its weight in the filled states can be too high.", "These states are calculated without spin–orbit coupling, which would split Ba 5p and Rb 4p.", "The remaining notes are on the crystal's structure and ground state.", "In a wide-gap oxide of Ti, V, Nb, Ta, Mo or W, the gap in r²SCAN is typically 0 to 15% below the measured edge of absorption, by our tests."], "values": {"filled_shells": {"Rb 4p": {"electrons_per_atom": 6.0, "centre_eV": -7.87, "lower_mark_eV": -8.1, "upper_mark_eV": -7.7}, "Ba 5p": {"electrons_per_atom": 6.0, "centre_eV": -9.86, "lower_mark_eV": -10.0, "upper_mark_eV": -9.2}, "Mo 4d": {"electrons_per_atom": 3.5, "centre_eV": -3.0, "lower_mark_eV": -3.3, "upper_mark_eV": -2.8}, "O 2p": {"electrons_per_atom": 4.9, "centre_eV": -1.32, "lower_mark_eV": -3.2, "upper_mark_eV": -0.2}}, "shares_within_0.3_eV_of_the_valence_band_top_percent": {"O 2p": 98, "the rest": 2}, "shares_within_0.3_eV_of_the_conduction_band_bottom_percent": {"Mo 4d": 55, "O 2p": 36, "Ba 5d": 2, "the rest": 7}, "shares_of_the_highest_filled_state_percent": {"O 2p": 99, "the rest": 1}, "shares_of_the_lowest_empty_state_percent": {"Mo 4d": 54, "O 2p": 31, "Ba 5d": 2, "the rest": 13}}, "structure": {"cell": {"a": 6.072, "c": 22.213}, "sites": [["Rb", "6c", 0, 0, 0.1965], ["Ba", "3a", 0, 0, 0], ["Mo", "6c", 0, 0, 0.4013], ["O", "6c", 0, 0, 0.3221], ["O", "18h", 0.1597, 0.8403, 0.5733]], "relaxed_in": "r²SCAN", "starting_structure": "a calculated one from the Materials Cloud three-dimensional crystals database, as copied in the data set Massive Atomic Diversity"}, "ground_state": {"method": "r²SCAN", "program": "our DFT code", "energy_above_hull_meV_per_atom": 0, "magnetic_order": "none"}, "notes_on_the_results": {"notes": ["The highest energy at which Rb 4p holds most of the states is −7.60 eV, and the next band begins 4.00 eV above that. The highest energy at which Ba 5p holds most of the states is −9.65 eV, and the next band begins 1.45 eV above that."]}, "run_times": {"this_property": ["Our DFT code, r²SCAN single point with density of states, 2 runs (13 atoms, 5×5×5 k-mesh, 11×11×11 k-mesh for the density of states): 16 s each on 16 vCPUs (AMD EPYC).", "Of these, the runs added for the analysis of the shells (methods run: r²SCAN) used 4.3 vCPU-minutes.", "Of these, the runs added for the analysis of the band edges (methods run: r²SCAN) used 4.3 vCPU-minutes.", "A calculation may also rest on runs that weren't added for it."]}}